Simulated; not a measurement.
{"step": "CH3C(O)N* → CH3CO* + N*", "face": "Co(0001)", "about": "Part of a network of reactions for the thermal atomic layer deposition of Co on itself. The slab was cut from the crystal at rev-vdW-DF2's lattice (a = 2.478, c = 4.003 Å), and is 6.0 Å thick, with its lowest 50% of atoms held. It's a magnet in rev-vdW-DF2, with up to 1.7 μB on an atom, and the learned potentials that proposed its structures take no spin. In rev-vdW-DF2's tests of this slab with Cl, CO and an adatom, a finer k-mesh than the energies' moved an energy of adsorption by up to 0.02 eV (1.2%), a wider cell (where the site was the same) by 0.01 eV (0.7%), and more held layers by 0.02 eV (0.9%), where the percentages are of those energies' mean size. r²SCAN+rVV10 makes the clean slab a stronger magnet than rev-vdW-DF2 does (1.80 μB an atom against 1.67), and can stand apart on it: counted from CH₄ and H₂, it puts a C atom 0.67 eV higher, against at most 0.13 on the pure metals without spin.", "method": "Plane-wave PAW DFT in our DFT code. rev-vdW-DF2 made the structures and vibrations, from starts that learned potentials proposed, and r²SCAN+rVV10, optB88-vdW and RPBE are single points on those structures. optB88-vdW is close kin to rev-vdW-DF2, so their agreement shows little, and RPBE has no dispersion, so it binds large fragments too weakly. A star marks what is adsorbed. Each fragment is alone in its cell on a clean face, where a film that grows is crowded and rough. Energies are electronic, with no zero-point energy unless they say so. The slab is Co64, with its lowest 32 atoms held, in a cell of 0.85 nm² by 22.5 Å, with a dipole correction. Its k-mesh is 2×2 shifted for structures and 3×3 shifted for energies, which are extrapolated from a Gaussian smearing of 0.2 eV. Each energy had a search for lower electronic states. rev-vdW-DF2's also tested for a magnet, and the other methods have spin only where it found one. Wavenumbers are with the slab held still, so by the reduced mass the stretch of a bond to one of its atoms is too low, by up to about half where that atom is much the lighter. Reactants and products are each at their lowest found, and apart, from runs that aren't among those timed here. Atoms count as bonded within 1.22 times the sum of their covalent radii plus 0.1 Å, and hollows of different stacking aren't told apart.", "search": "The learned potential PET-MAD began 18 scans and 40 guesses with the bonds half made, and refined the lowest, which it also tried at 24 other places. Another learned potential climbed from 32 copies of the lowest tops. DFT tried 2 of the lowest paths, and a lower one may exist. Moves between sites and conformers are taken to be faster than the step. One calculator jumped between all these structures, which is the likely cause of any warning on its trajectory's energy.", "known_errors": ["Against 15 barriers of small molecules on Ru, Rh, Ir and NiAl, derived from measurements (three are those of functionals that match molecular beams, one of them RPBE), the mean absolute error was 0.41 eV (46% of the mean size) in rev-vdW-DF2, 0.50 (55%) in r²SCAN+rVV10, 0.35 (39%) in optB88-vdW and 0.16 (18%) in RPBE. On average rev-vdW-DF2 put the 7 from the gas 0.56 eV (77%) too low, the 5 splittings on the surface 0.29 eV (31%) too low and the 3 recombinations 0.28 eV (22%) too high. In rev-vdW-DF2, 29 differences between them of over 0.2 eV (0.87 on average) were 58% off, and 86% had the right sign. So rev-vdW-DF2 missed our pass mark (0.2 eV and 25%, with differences under 50% off and 85% right in sign). RPBE met it. Trends between faces are barely tested. No measured case had a halogen, a precursor or a large ligand, or was on Mo or a silicide.", "A random 162 steps were searched again on PET-MAD alone, about three times as hard and from another seed. In rev-vdW-DF2 its top was over 0.1 eV lower (about 14% of a typical barrier) in 24, and that much higher in 11. Only 10 of the lower ones were converged saddles that lead to the products, and those were at most 0.5 eV lower.", "As a test of the program alone, VASP made r²SCAN+rVV10 single points on the same structures for 1099 steps of smaller fragments without spin. Its barriers differed from our DFT code's by a mean 0.004 eV (0.6% of their mean size), and by at most 0.03."], "outcome": "The top is a saddle that was converged on DFT's forces, with a negative curvature along its mode. DFT relaxations from its two sides gave the structures before and after it. Those could stop at 0.05 eV/Å, so either may be a shelf and no true minimum.", "top_above_the_reactants_eV": {"rev-vdW-DF2": 0.77, "r²SCAN+rVV10": 1.28, "optB88-vdW": 0.81, "RPBE": 1.03, "range": "0.51 eV, 52% of their mean size (0.51 eV without RPBE)"}, "reaction_energy_eV": {"rev-vdW-DF2": 0.17, "r²SCAN+rVV10": 0.77, "optB88-vdW": 0.22, "RPBE": 0.54, "range": "0.60 eV, 141% of their mean size (0.60 eV without RPBE)", "signs": "agree"}, "rates": {"about": "By transition-state theory, at kT/h over the highest in free energy of the top and the two sides, with no tunnelling, diffusion or count of equivalent paths. Where two fragments meet, a constant is per site, and is to be multiplied by both coverages. The adsorbate's atoms vibrate harmonically on a rigid slab, with imaginary modes and those under 50 cm⁻¹ raised to that, which understates the entropy of what is loosely bound.", "°C": [200, 300, 400], "forward": {"rev-vdW-DF2_zero_point_change_to_the_top_eV": -0.06, "rev-vdW-DF2_prefactor_over_the_top_at_300_°C_per_s": "1.1e+12", "log10_rate_constant_per_s": {"rev-vdW-DF2": [4.4, 5.7, 6.7], "r²SCAN+rVV10": [-1.0, 1.3, 2.9], "optB88-vdW": [4.0, 5.4, 6.4], "RPBE": [1.6, 3.5, 4.8], "range": [5.4, 4.4, 3.8], "range_without_RPBE": [5.4, 4.4, 3.8]}}, "backward": {"rev-vdW-DF2_zero_point_change_to_the_top_eV": 0.0, "rev-vdW-DF2_prefactor_over_the_top_at_300_°C_per_s": "3.4e+12", "log10_rate_constant_per_s": {"rev-vdW-DF2": [6.0, 7.1, 8.0], "r²SCAN+rVV10": [7.0, 8.0, 8.7], "optB88-vdW": [6.2, 7.3, 8.1], "RPBE": [7.2, 8.1, 8.8], "range": [1.2, 1.0, 0.8], "range_without_RPBE": [1.0, 0.9, 0.7]}}}, "in_rev-vdW-DF2": {"apart": {"CH3C(O)N*": "N to 3 Co; O to 1 Co", "CH3CO*": "C to 2 Co; O to 2 Co", "N*": "N to 3 Co"}, "along_the_path": {"before": {"eV_against_the_top_on_the_structures_mesh": -0.81, "parting_C5–N6_Å": 1.35, "bonded": "N to 3 Co; O to 1 Co"}, "top": {"eV_against_the_top_on_the_structures_mesh": 0.0, "parting_C5–N6_Å": 1.9, "bonded": "C to 1 Co; N to 3 Co; O to 1 Co"}, "after": {"eV_against_the_top_on_the_structures_mesh": -0.55, "parting_C5–N6_Å": 2.72, "bonded": "C to 2 Co; N to 3 Co; O to 2 Co"}}, "at_the_top": {"bonds_to_the_slab_Å": {"C5–Co(s)": [1.92], "N6–Co(s)": [1.78, 1.8, 1.84], "O7–Co(s)": [2.0]}, "own_bonds_Å": {"C1–H2": 1.1, "C1–H3": 1.1, "C1–H4": 1.1, "C1–C5": 1.5, "C5–O7": 1.27}, "bader_charge_e": -1.06, "bader_charges_e": {"C1": 0.03, "H2": 0.04, "H3": 0.04, "H4": 0.04, "C5": 0.75, "N6": -0.86, "O7": -1.09}, "work_function_eV": {"clean": 5.21, "with_it": 4.81}, "d_band_centre_of_the_bonded_atoms_when_clean_eV": -1.39, "moment_of_the_cell_μB": {"clean": 106.89, "with_it": 104.19}, "largest_move_of_a_slab_atom_Å": 0.12, "wavenumbers_cm-1": "373i 123 141 173 181 272 314 443 509 536 571 931 967 1061 1331 1377 1410 1414 2934 2995 3047", "structure_Å": "C1 0.00 0.00 3.09; H2 -0.92 -0.58 3.25; H3 0.83 -0.69 2.93; H4 0.18 0.62 3.98; C5 -0.20 0.88 1.89; N6 1.48 1.23 1.10; O7 -0.89 1.93 1.99; Co(s) 0.20 0.40 0.07; Co(s) 1.50 2.66 0.02; Co(s) 2.73 0.42 0.08; Co(s) -1.05 2.62 0.11"}}, "run_times": ["a search for a fragment's poses with the learned potential PET-MAD (71 atoms): 425 s on 16 vCPUs (AMD EPYC).", "a search for a step's saddles with the learned potential PET-MAD (71 atoms): 712 s on 16 vCPUs (AMD EPYC).", "rev-vdW-DF2 search for a saddle and its ends in our DFT code, with the learned potential PET-MAD choosing the steps (71 atoms): 994 s on 16 vCPUs (AMD EPYC).", "rev-vdW-DF2 relaxation of a slab in our DFT code (64 atoms): 82 s on 16 vCPUs (Intel Xeon).", "rev-vdW-DF2 single point on a slab in our DFT code, with a search for lower electronic states, 3 runs (64 to 71 atoms): 138 to 361 s each on 16 vCPUs (AMD EPYC, Intel Xeon).", "r²SCAN+rVV10 single point on a slab in our DFT code, with a search for lower electronic states, 2 runs (64 to 71 atoms): 241 to 371 s each on 16 vCPUs (AMD EPYC).", "optB88-vdW single point on a slab in our DFT code, with a search for lower electronic states, 2 runs (64 to 71 atoms): 228 to 277 s each on 16 vCPUs (AMD EPYC, Intel Xeon).", "RPBE single point on a slab in our DFT code, with a search for lower electronic states, 2 runs (64 to 71 atoms): 124 to 238 s each on 16 vCPUs (AMD EPYC, Intel Xeon).", "searches for saddles and their ends with a learned potential, and not DFT (71 atoms): 18 s on one shared H100.", "rev-vdW-DF2 force constants of an adsorbate by finite differences in our DFT code, 2 runs (71 atoms): 531 to 1,055 s each on 16 vCPUs (AMD EPYC, Intel Xeon)."]}